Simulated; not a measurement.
{"formula": "CdSe", "space_group": "I4/m", "property": "relaxed structure and formation energy", "method": {"name": "r²SCAN+rVV10", "program": "dft"}, "notes": ["A learned potential took the relaxation's first steps, and DFT finished it. No distortion of lower symmetry was looked for, except any that an order of spins or orbitals brings, so the crystal may be unstable against one.", "The hull is built from a list of measured and predicted phases of these elements, in the same method. Most of those were relaxed by a learned potential and then loosely by DFT, which in a few left the potential's cell as it was.", "The formation energy is relative to hcp Cd and trigonal Se.", "The gap in r²SCAN+rVV10 is typically 20 to 30% too narrow, by our tests."], "structure": {"cell": {"a": 11.184, "c": 4.316}, "sites": [["Cd", "8h", 0.1218, 0.3002, 0], ["Se", "8h", 0.1083, 0.7238, 0]], "relaxed_in": "r²SCAN+rVV10", "before_relaxation": {"source": "a calculated one from the Alexandria database", "space_group": "I4/m", "cell": {"a": 11.343, "c": 4.405}, "sites": [["Cd", "8h", 0.1197, 0.2976, 0], ["Se", "8h", 0.1114, 0.7205, 0]]}}, "values": {"formation_energy_eV_per_atom": -0.593, "energy_above_hull_meV_per_atom": 133, "cohesive_energy_eV_per_atom": 2.61, "band_gap_eV": 1.19, "gap_is_direct": true, "least_direct_gap_eV": 1.19, "density_g_per_cm3": 4.71, "volume_Å3_per_atom": 33.74, "magnetic_order": "none", "dimensions_of_bonding": 3, "is_polar": false, "nearest_neighbours_Å": {"Cd–Se": 2.59}, "neighbours": {"Cd": "4 Se (1 at 2.59, 2 at 2.65 and 1 at 2.75 Å) [CdSe₄, with angles of 92, 109, 118 and 123°]", "Se": "4 Cd (1 at 2.59, 2 at 2.65 and 1 at 2.75 Å)"}, "shortest_distances_of_other_pairs_Å": {"Cd–Cd": 3.76}, "lowest_mixture_of_other_formulas": [{"formula": "CdSe2", "space_group": "Pa-3", "share_of_atoms": 0.75, "formation_energy_eV_per_atom": -0.466, "structure_is_from": "the Materials Project"}, {"formula": "Cd", "share_of_atoms": 0.25}], "energy_above_that_mixture_meV_per_atom": -243}, "measured": ["Measured on CdSe (hexagonal, P63mc): band gap 1.74 eV.", "Measured on CdSe (P63mc): band gap 1.74 eV (300 K).", "Measured on CdSe (P63mc): band gap 1.7 eV (300 K).", "Measured on CdSe (hexagonal (α)): band gap 1.7 eV (direct).", "Measured on CdSe (P63mc): cohesive energy 484 kJ/mol (heats of formation).", "Measured on CdSe (P63mc): cohesive energy 484 kJ/mol, or 2.51 eV per atom (heats of formation).", "Measured on CdSe (hexagonal, class 6mm, P63mc): density 5.68 g/cm³.", "Measured on CdSe (P63mc): density 5.74 g/cm³ (300 K).", "Measured on CdSe (hexagonal 6mm, P63mc): density 5684 kg/m³.", "Measured on CdSe (P63mc): formation enthalpy -144 kJ/mol (at 298 K, from vapour pressures and emf measurements).", "Measured on CdSe (α (hexagonal), P63mc): formation enthalpy -136 kJ/mol (298 K).", "Measured on CdSe (hexagonal, P63mc): formation enthalpy -144.8 kJ/mol (298 K).", "Measured on CdSe (P63mc): volume 28.05 Å³/atom (diffraction)."], "notes_on_the_results": {"notes": ["Through its 4 Se, Cd shares edges with 2 Cd, and corners with 8 Cd (Cd–Se–Cd 109 to 147°).", "The crystal lies 133 meV per atom above another structure of this formula, a measured one (COD 9016056) in space group P6_3mc. That structure has a formation energy of −0.726 eV per atom and 28.4 Å³ per atom, and is listed with 4 atoms in its primitive cell. On its own mesh of k-points, that structure's gap is 1.1 eV in r²SCAN+rVV10.", "No moments survive from a start with parallel spins.", "The band gap is direct, at Γ."], "on_the_method": {"known_error": "On compounds with a large volume per atom in our tests, it missed measured formation enthalpies by 0.06 eV per atom and volumes by 1.7% on average. Its competing phases and elements may have used any of our builds. Put on one zero, their energies agreed within 0.13 meV per atom in nine of ten, but about one magnetic run in fifty ended in another state."}}, "run_times": {"relaxation_and_ground_state": ["The learned potential PET-MAD, first guess at the structure, which DFT may not use (8 atoms): 16 s on 4 vCPUs (AMD EPYC).", "r²SCAN+rVV10 single point, 2 runs (8 atoms): 15 s (48 k-points, spin-polarised) and 21 s (160 k-points) on 4 vCPUs (Intel Xeon).", "r²SCAN+rVV10 relaxation (8 atoms, 48 k-points, 4 steps): 20 s on 4 vCPUs (Intel Xeon).", "r²SCAN+rVV10 single point with band energies, 2 runs (8 atoms, 48 k-points): 7 s (bands at 3 k-points) and 23 s (bands at 34 k-points) on 4 vCPUs (Intel Xeon).", "Together these used 6.8 vCPU-minutes."]}}